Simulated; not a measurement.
{"series": "Si in place of Al at the dislocations of AlSb", "what_changes": "the dislocation", "about": "These values are gathered from the members' own records, and the series may have further members that aren't given here. A pair of members is compared in the methods that have both. The methods disagree on it if two put it in opposite orders, each by more than any stated margin, and it's otherwise too close to tell if one is within that margin. Signs are counted likewise. A percentage is null where the mean size is within the margin. Agreement between methods doesn't show that they're right.", "quantities": [{"quantity": "the binding energy at the best place found, with the Fermi level at mid-gap unless a note says otherwise, in eV (positive for attraction)", "methods_and_checks": ["Plane-wave PAW DFT, on periodic arrays of dislocations 1 to 4 nm apart. r²SCAN relaxed the structures, and the other methods are single points. This kind of calculation missed its small check against measurements. In Si, r²SCAN binds neutral O 44% and neutral B 90% more strongly than measured, and neutral Au 53% more weakly, though measurements average over sites. A weaker check of sites, mostly against images of nitride alloys, passed with 9 of 10: in eight cases in GaN, AlN and diamond (four from one experiment) r²SCAN puts the solute on the observed side of the core, as its size alone would, and in GaN it picks the dislocation that gathers more Al, but not the one that gathers more Mg. Binding energies in other hosts, and the charge levels, are unchecked."], "members": [{"member": "30° Shockley partial (Al core)", "note": "Its charge is +1 at the core and +1 in the perfect crystal. Its record lists doubts.", "r²SCAN": 0.86, "HSE06": 0.84, "dielectric-dependent r²SCAN hybrid": 0.88}, {"member": "30° Shockley partial (Sb core)", "note": "Its charge is −1 at the core and +1 in the perfect crystal. Its record lists doubts."}, {"member": "90° Shockley partial (Al core; double period)", "note": "Its charge is +1 at the core and +1 in the perfect crystal. Its record lists doubts.", "r²SCAN": 0.93, "HSE06": 0.91, "dielectric-dependent r²SCAN hybrid": 0.96}, {"member": "90° Shockley partial (Sb core; double period)", "note": "Its charge is −1 at the core and +1 in the perfect crystal. Its Fermi level is 40% of the way up the gap. Its record lists doubts.", "r²SCAN": 0.6}]}]}